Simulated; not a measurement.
{"formula": "PtSc6Se3S2", "space_group": "C2/m", "property": "relaxed structure and formation energy", "method": {"name": "r²SCAN", "program": "dft", "known_error": "On compounds other than oxides and halides in our tests, it missed measured formation enthalpies by 0.06 eV per atom and volumes by 1.6% on average. Its competing phases and elements may have used any of our builds. Put on one zero, their energies agreed within 0.13 meV per atom in nine of ten, but about one magnetic run in fifty ended in another state."}, "notes": ["A learned potential took the relaxation's first steps, and DFT finished it. No distortion of lower symmetry was looked for, except any that an order of spins or orbitals brings, so the crystal may be unstable against one.", "The values with spin–orbit coupling rest on a further run, with no atom moved. All the others leave it out.", "The hull is built from a list of measured and predicted phases of these elements, in the same method. Most of those were relaxed by a learned potential and then loosely by DFT, which in a few left the potential's cell as it was.", "In our tests the cohesive energies of 22 transition metals missed by 0.4 eV per atom on average, and a compound carries its elements' errors in proportion.", "The states at the Fermi level are averaged over about 0.1 eV.", "A label such as Sc1 counts that element's sites, in the structure's order.", "The formation energy is relative to fcc Pt, hcp Sc (ferromagnetic in r²SCAN, unlike the real metal; the moments lower that metal by about 40 meV per Sc atom), trigonal Se and orthorhombic S₈.", "Our list of phases has no other structure of this formula, so none was compared."], "structure": {"cell": {"a": 16.715, "b": 3.753, "c": 7.722, "beta": 103.52}, "sites": [["Pt", "2a", 0, 0, 0], ["Sc", "4i", 0.1637, 0, 0.0963], ["Sc", "4i", 0.1716, 0, 0.5718], ["Sc", "4i", 0.4969, 0, 0.7618], ["Se", "2c", 0, 0, 0.5], ["Se", "4i", 0.3309, 0, 0.169], ["S", "4i", 0.3316, 0, 0.6627]], "relaxed_in": "r²SCAN", "before_relaxation": {"source": "a calculated one from the Alexandria database", "space_group": "C2/m", "cell": {"a": 16.729, "b": 3.754, "c": 7.76, "beta": 103.47}, "sites": [["Pt", "2a", 0, 0, 0], ["Sc", "4i", 0.1652, 0, 0.0992], ["Sc", "4i", 0.1722, 0, 0.571], ["Sc", "4i", 0.496, 0, 0.7582], ["Se", "2c", 0, 0, 0.5], ["Se", "4i", 0.332, 0, 0.1683], ["S", "4i", 0.332, 0, 0.6632]]}}, "values": {"formation_energy_eV_per_atom": -1.814, "energy_above_hull_meV_per_atom": 57, "cohesive_energy_eV_per_atom": 5.43, "band_gap_eV": 0.0, "states_at_fermi_level_per_eV_per_atom": 0.52, "unenhanced_sommerfeld_coefficient_mJ_per_K2_per_mol_of_atoms": 1.22, "density_g_per_cm3": 5.4, "volume_Å3_per_atom": 19.62, "magnetic_order": "none", "formation_energy_with_spin_orbit_eV_per_atom": -1.814, "band_gap_with_spin_orbit_eV": 0.0, "states_at_fermi_level_with_spin_orbit_per_eV_per_atom": 0.47, "dimensions_of_bonding": 3, "is_polar": false, "nearest_neighbours_Å": {"Sc–S": 2.6, "Pt–Sc": 2.62, "Sc–Se": 2.72}, "neighbours": {"Pt": "6 Sc (4 at 2.62 and 2 at 2.66 Å) [octahedron]", "Sc1": "2 S at 2.63 Å, 1 Pt at 2.66 Å, 3 Se (1 at 2.72 and 2 at 2.79 Å) and 9 Sc at 3.64 to 3.82 Å", "Sc2": "3 S at 2.60 Å, 3 Se (2 at 2.75 and 1 at 2.79 Å) and 9 Sc at 3.60 to 3.83 Å [ScS₃Se₃ octahedron, angles 86 to 92°]", "Sc3": "2 Pt at 2.62 Å, 1 S at 2.69 Å and 3 Se (2 at 2.77 and 1 at 2.80 Å)", "Se1 and Se2": "6 Sc at 2.72 to 2.80 Å", "S": "6 Sc (3 at 2.60, 2 at 2.63 and 1 at 2.69 Å)"}, "shortest_distances_of_other_pairs_Å": {"Pt–Pt": 3.75}, "lowest_mixture_of_other_formulas": [{"formula": "Sc2SeS", "space_group": "P6_3/mmc", "share_of_atoms": 0.667, "formation_energy_eV_per_atom": -2.017, "structure_is_by_analogy": true}, {"formula": "ScPt", "space_group": "Cmcm", "share_of_atoms": 0.167, "formation_energy_eV_per_atom": -1.32, "structure_is_from": "OQMD"}, {"formula": "ScSe", "space_group": "P6_3/mmc", "share_of_atoms": 0.167, "formation_energy_eV_per_atom": -1.836, "structure_is_by_analogy": true}], "energy_above_that_mixture_meV_per_atom": 57}, "notes_on_the_results": {"notes": ["Through its 3 Se and 2 S, Sc1 shares edges with 8 Sc, and corners with 9 Sc (Sc–S/Se–Sc 86 to 179°). Through its 3 Se and 3 S, Sc2 shares edges with 12 Sc, and corners with 6 Sc (Sc–S/Se–Sc 179 to 180°). Through its 3 Se and 1 S, Sc3 shares edges with 5 Sc, and corners with 10 Sc (Sc–S/Se–Sc 85 to 180°). That count leaves out Pt.", "The ScPt in the mixture lies 15 meV per atom below a measured form, which is in space group Pm-3m (COD 1523662).", "The ScSe in the mixture lies 33 meV per atom below a measured form, which is in space group Fm-3m (COD 1537916).", "No lower state came from starting with parallel or opposed spins. The first, coarse run had moments, which died in the relaxation."]}, "run_times": {"relaxation_and_ground_state": ["The learned potential PET-MAD, first guess at the structure, which DFT may not use (12 atoms): 11 s on 4 vCPUs (AMD EPYC).", "r²SCAN single point, 2 runs (12 atoms): 22 s (36 k-points, spin-polarised) and 24 s (160 k-points, light settings) on 4 vCPUs (Intel Xeon).", "r²SCAN single point, 11 runs (12 atoms): from 13 s to 39 s (both of those: 160 k-points, spin-polarised, light settings) on 16 vCPUs, summing to 3.6 min.", "r²SCAN relaxation, 2 runs (12 atoms, 160 k-points, spin-polarised, 5 steps): 16 to 20 s each on 16 vCPUs (AMD EPYC).", "r²SCAN single point with band energies (12 atoms, 192 k-points, bands at 282 k-points): 19 s on 16 vCPUs (AMD EPYC).", "r²SCAN single point with density of states (12 atoms, 96 k-points, 768-point k-mesh for the density of states): 21 s on 16 vCPUs (Intel Xeon).", "r²SCAN+SOC single point with density of states (12 atoms, 96 k-points, 768-point k-mesh for the density of states): 42 s on 16 vCPUs (AMD EPYC).", "Together these used 93 vCPU-minutes."]}}